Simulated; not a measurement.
{"material": "amorphous Si₅₂Al₃₆B₁₂ oxide", "nominal_atomic_percent": {"Al": 13.04, "B": 4.35, "O": 63.77, "Si": 18.84}, "how_its_cells_were_made": "The learned potential PET-MAD-S 1.6 cooled 6 melts of about 101 atoms (starting temperature 4300 to 4500 K) at 120 K/ps, with its pressure corrected to DFT's, to 45% of their starting temperature, and then to 300 K in a few ps. VASP, in r²SCAN+rVV10 without spin, then relaxed each glass's atoms and volume at 0 K. Springs kept the hot anions from pairing. So fast a quench leaves more disorder than a real glass has, and the composition may really crystallise or unmix.", "cell": "Number 2 of 6. One cell's values scatter about the glass's.", "atoms_in_the_cell": {"Al": 14, "B": 4, "O": 65, "Si": 19}, "structure": {"method": "A learned potential's quench, last relaxed in r²SCAN+rVV10 by our DFT code.", "cubic_cell_side_angstrom": 11.487, "positions_angstrom": {"Al": [[0.59, 0.26, 3.62], [7.19, 7.03, 8.4], [4.95, 3.23, 4.41], [6.52, 4.56, 9.08], [9.66, 4.02, 5.95], [10.12, 5.33, 1.94], [9.13, 6.31, 10.53], [7.28, 6.22, 1.62], [7.67, 4.03, 3.18], [4.86, 4.29, 1.4], [3.33, 1.66, 6.43], [7.78, 1.76, 4.38], [10.5, 8.74, 10.44], [4.74, 0.13, 4.94]], "B": [[7.45, 8.72, 10.31], [3.27, 9.69, 0.67], [4.58, 9.96, 2.7], [9.4, 2.33, 2.07]], "O": [[6.73, 0.47, 7.89], [10.91, 7.0, 10.48], [0.84, 2.79, 11.21], [11.06, 9.41, 0.4], [4.22, 4.25, 3.19], [10.32, 4.78, 10.08], [10.98, 9.47, 8.98], [8.77, 8.16, 10.36], [10.77, 2.27, 5.96], [5.98, 5.8, 7.82], [10.61, 0.01, 7.32], [1.36, 6.66, 5.21], [6.59, 8.3, 9.38], [5.37, 4.27, 10.34], [7.05, 9.57, 11.3], [9.23, 3.75, 2.23], [6.86, 3.07, 8.31], [1.54, 5.14, 10.26], [3.5, 6.86, 3.71], [4.58, 1.98, 7.51], [0.85, 2.01, 3.85], [2.11, 10.04, 0.05], [5.21, 4.19, 5.81], [0.65, 11.24, 2.01], [7.92, 5.89, 3.33], [8.49, 3.38, 4.77], [3.54, 11.29, 6.31], [5.78, 9.72, 2.09], [1.72, 5.02, 3.24], [5.37, 1.62, 9.94], [0.61, 3.35, 8.71], [8.51, 8.07, 4.83], [6.45, 2.75, 3.64], [6.49, 6.48, 5.39], [3.39, 9.93, 2.02], [0.07, 4.32, 5.17], [10.77, 6.04, 3.4], [9.1, 5.66, 5.72], [10.1, 2.19, 9.92], [3.68, 5.61, 1.3], [1.31, 10.06, 7.12], [2.95, 8.74, 5.61], [7.91, 10.02, 6.5], [3.1, 2.99, 9.81], [10.61, 11.49, 4.58], [8.87, 6.09, 0.82], [0.16, 0.28, 10.99], [4.41, 2.79, 0.69], [7.78, 5.75, 9.54], [10.2, 1.91, 1.06], [6.25, 7.4, 0.98], [1.72, 10.88, 4.59], [6.48, 0.47, 5.21], [8.4, 7.65, 7.41], [4.11, 1.76, 4.81], [9.65, 3.81, 7.69], [0.0, 5.28, 0.92], [6.57, 4.62, 1.73], [4.59, 10.28, 4.0], [8.61, 1.0, 5.95], [10.41, 9.07, 6.44], [1.9, 2.58, 6.26], [8.7, 1.52, 2.89], [3.93, 6.44, 6.24], [4.34, 9.13, 0.0]], "Si": [[8.85, 8.69, 6.3], [4.55, 2.87, 10.59], [5.89, 1.79, 8.4], [8.06, 6.51, 4.88], [3.2, 5.52, 2.82], [1.62, 3.52, 9.99], [5.82, 8.93, 0.68], [2.92, 7.2, 5.21], [5.37, 5.7, 6.27], [10.48, 3.47, 8.99], [0.58, 5.62, 4.22], [2.33, 10.2, 5.87], [10.25, 0.72, 5.93], [0.64, 10.6, 0.56], [7.39, 0.02, 6.51], [11.23, 9.98, 7.51], [0.7, 2.76, 5.23], [0.13, 5.58, 10.87], [11.05, 1.76, 11.19]]}}, "density": {"method": "The volume that VASP's r²SCAN+rVV10 gave after the learned potential's quench.", "known_error": "It was 4% from the measured density (root mean square) in 45 oxide glasses and dense films.", "g_per_cm3": 2.18}, "thermal_conductivity": {"method": "Calculated by the harmonic theory of Allen and Feldman, in r²SCAN+rVV10 without spin, by our plane-wave PAW DFT code. That relaxed the cell's atoms again at its volume, to 0.003 eV/Å, and found its force constants by perturbation theory, at 500 eV and Γ. They were interpolated to 4×4×4 wavevectors, with the long-ranged forces of the Born charges. A mode's diffusivity sums its couplings to the others by the heat flux, and we gave that sum's delta function a Gaussian's standard deviation of 1.5 meV, which is four spacings of the lower half of the modes. The modes have Bose–Einstein statistics, and the structure is frozen at every temperature. Anharmonicity, the long free paths of sound waves, any electrons' heat and a film's interfaces are left out.", "known_error": "It usually reads low, and it failed its check on films. For about 55 bulk oxide glasses at room temperature, it gave a median 0.8 of the measured value, and 0.65 to 1.1 for eight in ten. About a quarter of those were measured as diffusivities, which we multiplied by our own heat capacities. For 19 oxide and nitride films the median was 0.8 too, but that range was 0.5 to 1.6, and it predicted the changes between one laboratory's films no better than assuming none. In–Zn and In–Ga–Zn oxides read 0.45 to 0.75, and no oxide of Hf or Zr could be checked. Other temperatures are nearly unchecked, and the cold values can be much lower still, as Si₃N₄'s was at 100 K.", "at_300_k_w_per_m_k": 0.778, "along_x_y_and_z_at_300_k_w_per_m_k": [0.886, 0.767, 0.681], "by_temperature_w_per_m_k": {"100 K": 0.374, "150 K": 0.525, "200 K": 0.635, "250 K": 0.716, "300 K": 0.778, "400 K": 0.863, "500 K": 0.916, "600 K": 0.95}}, "dielectric_response": {"method": "Perturbation theory in r²SCAN+rVV10 by our DFT code, on a shifted 2×2×2 mesh, with the ions' part from the harmonic modes at Γ. One soft mode can dominate that part in a cell.", "known_error": "These weren't themselves checked against measurements. In 356 oxide cells both constants were a median 2% above those of a method in VASP, whose static constant erred by about 25% against measured oxides. That one was 1.6 to 1.8 times too high for five of nine films with much La or Zr, and only 0.4 to 0.6 of the four highest measured constants, those of Nb₂O₅, SrTa₂O₆, LaLuO₃ and a bismuth borate.", "electronic_dielectric_constant": 2.16, "static_dielectric_constant": 4.28, "mean_born_charges_e": {"Al": 2.62, "B": 2.08, "O": -1.59, "Si": 3.08}}, "run_times": ["r²SCAN+rVV10 relaxation, perturbation theory with a field and Allen–Feldman sums in our DFT code (102 atoms): 420 s on 16 vCPUs (AMD EPYC)."]}